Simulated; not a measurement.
{"material": "amorphous Mg₀.₆La₀.₄O₁.₂ on monolayer MoSe₂", "family": "amorphous insulators on monolayer channels", "design": {"channel": "MoSe2", "host": "Mg", "guest": "La", "share": 0.4, "nitrogen": 0}, "what": "one periodic stack of amorphous Mg₀.₆La₀.₄O₁.₂ and monolayer MoSe₂, with two interfaces", "formula": "La24Mg36Mo12H8O76Se24", "method": "A stack is periodic, with one perfect trigonal prismatic sheet of 12 formula units between the two faces of a film of the insulator. The film was melted and quenched alone by the learned potential PET-MAD, with every mass set to 25 u, and four hydrogens on each face, which extra anions balance (two H₂O in an oxide). Restraints kept it within 21 Å, the anions apart, and each hydrogen on an anion near its face. That potential, with D3's dispersion, laid the sheet on the film and set the stack's height. Then r²SCAN+rVV10 relaxed its atoms for up to about eight steps at Γ, and r²SCAN at one other k-point lined up the sheet and the film's middle by the potentials at their atoms. The insulator's edges are medians over 6 cells of the glass alone, which PET-MAD quenched and r²SCAN relaxed. They are from PBE0 with 1/ε∞ of exact exchange, in one snapshot of PET-MAD's zero-point and 300 K vibrations. The sheet is cut from the 2H crystal, as r²SCAN+rVV10 relaxes that. Its edges are the free sheet's in HSE06, each moved as spin–orbit coupling moves r²SCAN's. The code is our DFT code, but for the crystal, the spin–orbit shifts and the glass's ε∞, which are VASP's.", "check_against_measurements": {"summary": "This method failed its check, against 20 barriers for holes by photoemission on MoS₂ and WS₂ of one or more layers. A change of insulator was 1.31 eV off (root mean square), where 0.5 was allowed and predicting no change gives 1.28. The values were 1.0 eV off, and the worst, one each of TiO₂ and ZnO, 2.5 eV. Three changes of channel on silica were 0.95 eV off, against 0.57. Six conduction edges by internal photoemission were from 0.4 eV too low to 1.4 eV too high. These figures are from before hydrogen was tethered to the anions in the melt. The channel's gap, which the barrier for electrons subtracts, is unchecked, as are the density, the permittivity and the bonds.", "properties": {}}, "caveats": ["The barriers rest on the dipoles of the film's faces, which the potential and the assumed amount of hydrogen set, and the standard errors leave that out. The potential feels no long-range field, and nothing keeps a film unpolarised. So a stack's barriers are for the film's middle, between faces whose own can differ by 2 eV. An insulator that is grown on a sheet may meet it quite differently, and its screening of the sheet's gap isn't included.", "A stack has a gap if r²SCAN gives it over 0.3 eV at its one k-point. The others are averaged in, and the mean is unsound if they are the majority.", "By our own rule, a cell is partly crystallised if its cations' strongest Bragg peak is over half a perfect crystal's. Glassy ones have 0.15 to 0.4 of it, and some lie between.", "The hybrid's gaps of these glasses can miss those of real films by about 2 eV either way. Silica's is 9.9 eV against a measured 8.9 (Afanas'ev and Stesmans, 2000).", "The quick quench leaves defects in some films, such as molecules of water, or silicon with under four anions."], "this_stack": {"electron_barrier_ev": 3.437, "hole_barrier_ev": 0.16, "r2scan_gap_at_one_k_point_ev": 0.564}, "mean_of_all_stacks": {"electron_barrier_ev": 3.105, "hole_barrier_ev": 0.489, "percent_with_a_gap": 100.0}, "partly_crystallised": false, "strongest_bragg_peak_of_the_cations": 0.2, "closest_pair_across_without_hydrogen": {"atoms": "Se–O", "angstrom": 2.88}, "hydrogens_on_no_anion": 0, "oxygens_with_two_or_more_hydrogens": 0, "quench_ps": 15.0, "structure_from_learned_potential": {"lattice_angstrom": [[11.46, 0.0, 0.0], [-5.73, 9.924, 0.0], [0.0, 0.0, 26.816]], "sites_fractional": [["Mo", 0.1672, 0.6905, 0.0522], ["Se", 0.8304, 0.3544, 0.9913], ["Se", 0.8325, 0.3554, 0.114], ["Mo", 0.3341, 0.0233, 0.0527], ["Se", 0.9982, 0.6928, 0.9926], ["Se", 0.0002, 0.6926, 0.1125], ["Mo", 0.1656, 0.1897, 0.0523], ["Se", 0.8309, 0.8557, 0.9906], ["Se", 0.8319, 0.8564, 0.115], ["Mo", 0.3334, 0.5233, 0.0529], ["Se", 0.9976, 0.1889, 0.9905], ["Se", 0.9993, 0.19, 0.1142], ["Mo", 0.4977, 0.8542, 0.0531], ["Se", 0.1672, 0.5228, 0.9913], ["Se", 0.1652, 0.5228, 0.114], ["Mo", 0.5, 0.3551, 0.0525], ["Se", 0.1676, 0.0236, 0.9912], ["Se", 0.1662, 0.0242, 0.1141], ["Mo", 0.6662, 0.6895, 0.0529], ["Se", 0.3335, 0.357, 0.9909], ["Se", 0.3327, 0.3555, 0.1143], ["Mo", 0.8327, 0.0219, 0.0528], ["Se", 0.4993, 0.6891, 0.9912], ["Se", 0.4992, 0.6888, 0.1147], ["Mo", 0.6638, 0.1889, 0.0531], ["Se", 0.3331, 0.8561, 0.9905], ["Se", 0.3321, 0.8562, 0.1143], ["Mo", 0.8311, 0.5221, 0.0525], ["Se", 0.4996, 0.1889, 0.9902], ["Se", 0.4984, 0.1896, 0.1152], ["Mo", 0.9982, 0.8595, 0.0527], ["Se", 0.6658, 0.5228, 0.9908], ["Se", 0.6656, 0.5221, 0.1145], ["Mo", 0.9988, 0.3559, 0.0523], ["Se", 0.664, 0.0212, 0.9928], ["Se", 0.6656, 0.0219, 0.1144], ["Mg", 0.0596, 0.4573, 0.8573], ["O", 0.8283, 0.1933, 0.4719], ["O", 0.7072, 0.1332, 0.7706], ["O", 0.4357, 0.5464, 0.6029], ["O", 0.0282, 0.7044, 0.675], ["O", 0.5037, 0.4769, 0.444], ["O", 0.7298, 0.5146, 0.737], ["Mg", 0.2684, 0.7591, 0.7715], ["O", 0.8155, 0.5232, 0.5738], ["O", 0.9464, 0.1198, 0.628], ["Mg", 0.336, 0.0275, 0.77], ["O", 0.1677, 0.5884, 0.8072], ["O", 0.2787, 0.2667, 0.3014], ["Mg", 0.5207, 0.1432, 0.3668], ["O", 0.1967, 0.3457, 0.5453], ["O", 0.521, 0.3567, 0.5351], ["O", 0.8729, 0.6482, 0.829], ["O", 0.0258, 0.878, 0.4725], ["Mg", 0.4846, 0.9877, 0.4852], ["O", 0.8749, 0.376, 0.8266], ["O", 0.6319, 0.8526, 0.6044], ["Mg", 0.681, 0.0799, 0.3066], ["O", 0.2603, 0.19, 0.4456], ["O", 0.2583, 0.6437, 0.7126], ["Mg", 0.6296, 0.5409, 0.6837], ["Mg", 0.7532, 0.2884, 0.4327], ["La", 0.0467, 0.1074, 0.3331], ["O", 0.0012, 0.5976, 0.3113], ["Mg", 0.4596, 0.287, 0.4655], ["La", 0.2536, 0.4633, 0.7692], ["La", 0.638, 0.279, 0.5898], ["O", 0.2724, 0.547, 0.4302], ["La", 0.9572, 0.5835, 0.7592], ["Mg", 0.5758, 0.0465, 0.7159], ["Mg", 0.1717, 0.6713, 0.6528], ["O", 0.8158, 0.0216, 0.3171], ["Mg", 0.0351, 0.4541, 0.3449], ["La", 0.653, 0.9212, 0.8004], ["O", 0.9725, 0.0479, 0.5318], ["O", 0.2617, 0.8119, 0.2427], ["Mg", 0.8359, 0.4952, 0.871], ["La", 0.293, 0.9768, 0.5944], ["O", 0.7186, 0.7009, 0.5227], ["O", 0.7195, 0.7895, 0.3957], ["O", 0.7453, 0.6982, 0.6427], ["La", 0.8136, 0.9217, 0.67], ["Mg", 0.4155, 0.9561, 0.2808], ["O", 0.502, 0.1405, 0.4442], ["O", 0.6676, 0.5195, 0.2924], ["Mg", 0.2537, 0.6977, 0.4696], ["O", 0.9586, 0.0575, 0.4181], ["Mg", 0.9622, 0.489, 0.5569], ["O", 0.9415, 0.5555, 0.2169], ["O", 0.6403, 0.3933, 0.8616], ["O", 0.7258, 0.7724, 0.8028], ["La", 0.7841, 0.077, 0.5507], ["La", 0.9551, 0.8701, 0.8122], ["La", 0.3478, 0.7341, 0.3588], ["O", 0.1056, 0.5189, 0.6078], ["O", 0.4684, 0.5281, 0.7204], ["O", 0.053, 0.2919, 0.7308], ["La", 0.4562, 0.7038, 0.6708], ["O", 0.6981, 0.1628, 0.3727], ["O", 0.1489, 0.8428, 0.7728], ["O", 0.882, 0.7841, 0.2717], ["Mg", 0.1115, 0.624, 0.2525], ["O", 0.2736, 0.1851, 0.6068], ["O", 0.2364, 0.2023, 0.7743], ["O", 0.0042, 0.5446, 0.9052], ["O", 0.5546, 0.1454, 0.2812], ["O", 0.6224, 0.923, 0.4994], ["Mg", 0.6994, 0.5181, 0.515], ["O", 0.9917, 0.9518, 0.7233], ["O", 0.3687, 0.6833, 0.5254], ["La", 0.518, 0.684, 0.4661], ["O", 0.8511, 0.2975, 0.5737], ["O", 0.0587, 0.5968, 0.4991], ["O", 0.3589, 0.962, 0.3487], ["Mg", 0.2623, 0.5303, 0.5691], ["O", 0.9001, 0.0602, 0.799], ["La", 0.6737, 0.5294, 0.3851], ["La", 0.7368, 0.0082, 0.4157], ["O", 0.875, 0.3865, 0.7196], ["Mg", 0.0905, 0.7789, 0.5135], ["O", 0.0359, 0.8272, 0.5762], ["Mg", 0.0506, 0.1316, 0.7524], ["O", 0.9436, 0.4172, 0.408], ["Mg", 0.1101, 0.883, 0.7052], ["Mg", 0.8933, 0.2686, 0.7714], ["O", 0.0949, 0.3161, 0.3681], ["Mg", 0.9161, 0.8532, 0.4111], ["O", 0.1021, 0.313, 0.852], ["La", 0.9495, 0.3174, 0.6539], ["Mg", 0.8529, 0.5973, 0.2707], ["O", 0.5082, 0.2069, 0.7527], ["O", 0.4733, 0.6116, 0.3471], ["O", 0.3535, 0.0839, 0.845], ["O", 0.2825, 0.8873, 0.5036], ["O", 0.342, 0.806, 0.6218], ["O", 0.6733, 0.1825, 0.663], ["O", 0.3963, 0.4626, 0.8322], ["O", 0.5033, 0.3056, 0.3608], ["O", 0.5355, 0.8824, 0.3014], ["O", 0.4402, 0.9264, 0.7735], ["La", 0.6137, 0.2007, 0.832], ["O", 0.7469, 0.4484, 0.4562], ["La", 0.0619, 0.3432, 0.4532], ["La", 0.6708, 0.7786, 0.3083], ["O", 0.0331, 0.0368, 0.8824], ["O", 0.6272, 0.8947, 0.7123], ["Mg", 0.0796, 0.0741, 0.4721], ["O", 0.0761, 0.9339, 0.3629], ["O", 0.4453, 0.8374, 0.4298], ["O", 0.1845, 0.5293, 0.2928], ["O", 0.5663, 0.3612, 0.658], ["O", 0.1587, 0.7288, 0.4062], ["Mg", 0.6266, 0.6827, 0.5853], ["O", 0.514, 0.0448, 0.5598], ["La", 0.2546, 0.9744, 0.4202], ["Mg", 0.4781, 0.8488, 0.5664], ["O", 0.8916, 0.6753, 0.3958], ["O", 0.2917, 0.0192, 0.6872], ["Mg", 0.0466, 0.7505, 0.353], ["La", 0.4877, 0.3083, 0.2764], ["La", 0.332, 0.3944, 0.3781], ["Mg", 0.902, 0.6779, 0.6195], ["O", 0.7413, 0.0789, 0.8768], ["Mg", 0.9387, 0.1403, 0.8654], ["Mg", 0.9557, 0.5766, 0.4363], ["Mg", 0.1013, 0.1712, 0.5814], ["La", 0.6194, 0.5419, 0.805], ["La", 0.274, 0.2553, 0.8596], ["Mg", 0.3745, 0.3637, 0.5695], ["Mg", 0.908, 0.8532, 0.5306], ["Mg", 0.6766, 0.324, 0.7107], ["La", 0.3581, 0.2452, 0.6929], ["H", 0.2279, 0.4791, 0.284], ["H", 0.2768, 0.8296, 0.2073], ["H", 0.9452, 0.8442, 0.2475], ["H", 0.9207, 0.5445, 0.1821], ["H", 0.3179, 0.0091, 0.8677], ["H", 0.0655, 0.6358, 0.9142], ["H", 0.0359, 0.0058, 0.9156], ["H", 0.7099, 0.0539, 0.9108]]}, "structure_after_r2scan": {"lattice_angstrom": [[11.46, 0.0, 0.0], [-5.73, 9.924, 0.0], [0.0, 0.0, 26.816]], "sites_fractional": [["Mo", 0.1528, 0.7125, 0.0572], ["Se", 0.8192, 0.3776, 0.995], ["Se", 0.8187, 0.3776, 0.1174], ["Mo", 0.3214, 0.0463, 0.0575], ["Se", 0.9872, 0.7143, 0.995], ["Se", 0.9863, 0.7141, 0.1188], ["Mo", 0.1538, 0.213, 0.0574], ["Se", 0.819, 0.8789, 0.9953], ["Se", 0.8206, 0.8795, 0.1196], ["Mo", 0.3214, 0.5459, 0.0581], ["Se", 0.9866, 0.2119, 0.995], ["Se", 0.9872, 0.213, 0.1193], ["Mo", 0.4861, 0.8775, 0.0581], ["Se", 0.1562, 0.5461, 0.996], ["Se", 0.1533, 0.546, 0.1195], ["Mo", 0.4876, 0.3789, 0.0571], ["Se", 0.156, 0.0471, 0.9959], ["Se", 0.1537, 0.046, 0.1193], ["Mo", 0.6535, 0.7122, 0.0577], ["Se", 0.3208, 0.3798, 0.9953], ["Se", 0.321, 0.3784, 0.1196], ["Mo", 0.8203, 0.046, 0.0576], ["Se", 0.4867, 0.7119, 0.9958], ["Se", 0.4876, 0.7121, 0.1203], ["Mo", 0.6515, 0.2111, 0.0572], ["Se", 0.3206, 0.8789, 0.9954], ["Se", 0.3194, 0.8789, 0.1193], ["Mo", 0.8207, 0.5467, 0.0565], ["Se", 0.4867, 0.2123, 0.9948], ["Se", 0.4868, 0.2126, 0.1197], ["Mo", 0.9868, 0.88, 0.057], ["Se", 0.6532, 0.5463, 0.9949], ["Se", 0.6547, 0.5455, 0.1193], ["Mo", 0.9876, 0.379, 0.0568], ["Se", 0.6515, 0.0439, 0.9965], ["Se", 0.6531, 0.0454, 0.1198], ["Mg", 0.0657, 0.4583, 0.859], ["O", 0.8349, 0.1878, 0.4696], ["O", 0.7071, 0.1354, 0.7688], ["O", 0.4373, 0.5389, 0.6021], ["O", 0.0321, 0.702, 0.6749], ["O", 0.5082, 0.4683, 0.4413], ["O", 0.7348, 0.513, 0.7373], ["Mg", 0.2734, 0.7648, 0.7732], ["O", 0.8195, 0.5176, 0.5728], ["O", 0.9512, 0.1148, 0.6279], ["Mg", 0.3296, 0.0335, 0.7725], ["O", 0.1809, 0.5948, 0.8113], ["O", 0.2794, 0.2572, 0.2979], ["Mg", 0.5268, 0.1352, 0.366], ["O", 0.1981, 0.3389, 0.5435], ["O", 0.5245, 0.3505, 0.5337], ["O", 0.8801, 0.6469, 0.8293], ["O", 0.0299, 0.869, 0.47], ["Mg", 0.4903, 0.984, 0.4834], ["O", 0.885, 0.3753, 0.8268], ["O", 0.6325, 0.8438, 0.6035], ["Mg", 0.686, 0.0714, 0.3024], ["O", 0.2634, 0.1817, 0.4433], ["O", 0.2615, 0.6469, 0.7141], ["Mg", 0.6331, 0.5371, 0.6835], ["Mg", 0.7612, 0.2838, 0.4298], ["La", 0.05, 0.1003, 0.3309], ["O", 0.0051, 0.5873, 0.3082], ["Mg", 0.4641, 0.28, 0.464], ["La", 0.2597, 0.4696, 0.769], ["La", 0.6406, 0.2741, 0.5896], ["O", 0.2797, 0.5438, 0.427], ["La", 0.9623, 0.5816, 0.7577], ["Mg", 0.5717, 0.04, 0.715], ["Mg", 0.1741, 0.6672, 0.6523], ["O", 0.8196, 0.0118, 0.3127], ["Mg", 0.0382, 0.4413, 0.3423], ["La", 0.6554, 0.9224, 0.7994], ["O", 0.9771, 0.0392, 0.5305], ["O", 0.2593, 0.8045, 0.2411], ["Mg", 0.8399, 0.4906, 0.8693], ["La", 0.2978, 0.9717, 0.5936], ["O", 0.7219, 0.6937, 0.521], ["O", 0.7231, 0.7812, 0.393], ["O", 0.7484, 0.6925, 0.6414], ["La", 0.8115, 0.9146, 0.6679], ["Mg", 0.4208, 0.9473, 0.2775], ["O", 0.5075, 0.1349, 0.4418], ["O", 0.6736, 0.5101, 0.2885], ["Mg", 0.2604, 0.6924, 0.4676], ["O", 0.9612, 0.046, 0.4155], ["Mg", 0.9656, 0.4823, 0.5556], ["O", 0.9578, 0.5617, 0.2109], ["O", 0.645, 0.3917, 0.8645], ["O", 0.7257, 0.771, 0.8067], ["La", 0.7898, 0.0721, 0.5478], ["La", 0.9571, 0.8679, 0.8114], ["La", 0.3534, 0.7263, 0.3569], ["O", 0.1091, 0.5131, 0.6077], ["O", 0.4708, 0.5253, 0.7203], ["O", 0.068, 0.2932, 0.7306], ["La", 0.4572, 0.6992, 0.6685], ["O", 0.705, 0.1569, 0.3685], ["O", 0.1489, 0.8418, 0.7734], ["O", 0.8784, 0.7716, 0.2637], ["Mg", 0.1189, 0.6136, 0.2511], ["O", 0.2779, 0.1808, 0.6062], ["O", 0.2261, 0.1628, 0.7772], ["O", 0.004, 0.5436, 0.9099], ["O", 0.5619, 0.1352, 0.2734], ["O", 0.6254, 0.9179, 0.4985], ["Mg", 0.7037, 0.511, 0.5131], ["O", 0.9858, 0.9415, 0.7229], ["O", 0.3736, 0.6757, 0.5233], ["La", 0.5231, 0.676, 0.4631], ["O", 0.8535, 0.2911, 0.5733], ["O", 0.0644, 0.5879, 0.4975], ["O", 0.3678, 0.9579, 0.3455], ["Mg", 0.2647, 0.5243, 0.5673], ["O", 0.9013, 0.0691, 0.7968], ["La", 0.679, 0.5229, 0.3821], ["La", 0.7395, 0.0009, 0.4132], ["O", 0.882, 0.383, 0.7195], ["Mg", 0.0973, 0.772, 0.5116], ["O", 0.0426, 0.8202, 0.5744], ["Mg", 0.0516, 0.1245, 0.7504], ["O", 0.9502, 0.4123, 0.4054], ["Mg", 0.1131, 0.8817, 0.7049], ["Mg", 0.8973, 0.2621, 0.7711], ["O", 0.0998, 0.3091, 0.3658], ["Mg", 0.9201, 0.8447, 0.4078], ["O", 0.1066, 0.3122, 0.8571], ["La", 0.9529, 0.3121, 0.6527], ["Mg", 0.8593, 0.5909, 0.2675], ["O", 0.5089, 0.2173, 0.7566], ["O", 0.4786, 0.6026, 0.344], ["O", 0.3568, 0.0766, 0.8511], ["O", 0.2887, 0.8791, 0.5005], ["O", 0.3439, 0.7997, 0.6201], ["O", 0.6731, 0.178, 0.6638], ["O", 0.3974, 0.4481, 0.8294], ["O", 0.5075, 0.2958, 0.3577], ["O", 0.5381, 0.8716, 0.2966], ["O", 0.4428, 0.9346, 0.777], ["La", 0.6104, 0.1961, 0.8306], ["O", 0.7527, 0.4422, 0.4543], ["La", 0.0701, 0.3415, 0.4518], ["La", 0.6737, 0.7699, 0.3049], ["O", 0.0248, 0.0312, 0.8838], ["O", 0.6242, 0.8894, 0.7124], ["Mg", 0.082, 0.0655, 0.4697], ["O", 0.0794, 0.9236, 0.3584], ["O", 0.4576, 0.8349, 0.426], ["O", 0.1875, 0.5158, 0.2888], ["O", 0.5686, 0.3565, 0.6584], ["O", 0.1648, 0.7224, 0.4042], ["Mg", 0.6288, 0.6745, 0.5836], ["O", 0.5168, 0.0408, 0.5589], ["La", 0.2595, 0.9679, 0.4174], ["Mg", 0.4817, 0.8429, 0.5637], ["O", 0.8965, 0.6668, 0.3926], ["O", 0.2972, 0.0179, 0.6878], ["Mg", 0.053, 0.7405, 0.3508], ["La", 0.4913, 0.2972, 0.2747], ["La", 0.3365, 0.386, 0.3752], ["Mg", 0.9064, 0.673, 0.6183], ["O", 0.7432, 0.0778, 0.8781], ["Mg", 0.9389, 0.1411, 0.864], ["Mg", 0.9604, 0.5701, 0.4346], ["Mg", 0.1047, 0.1642, 0.5802], ["La", 0.6238, 0.538, 0.8051], ["La", 0.2718, 0.2433, 0.8579], ["Mg", 0.3772, 0.3577, 0.5676], ["Mg", 0.9124, 0.8443, 0.5286], ["Mg", 0.6808, 0.3202, 0.7117], ["La", 0.3609, 0.2437, 0.692], ["H", 0.232, 0.4654, 0.2813], ["H", 0.2211, 0.8412, 0.2181], ["H", 0.9584, 0.8472, 0.2507], ["H", 0.9129, 0.4874, 0.1883], ["H", 0.3207, 0.991, 0.8678], ["H", 0.0633, 0.6396, 0.9084], ["H", 0.0229, 0.9967, 0.9166], ["H", 0.7091, 0.051, 0.9114]]}, "definitions": "The barrier for holes is the channel's valence edge less the insulator's, and that for electrons is the insulator's conduction edge less the channel's. By our own rule, the glass's valence edge passes over one filled level for every 20 anions, which in oxides usually puts it 0.2 to 0.7 eV under the highest, and with nitrogen can put it further. Its conduction edge passes over up to as many empty levels that are spread over fewer than ten atoms.", "run_times": ["r²SCAN and HSE06 on the channel in our DFT code, 2 runs (3 to 12 atoms): 10 to 58 s each on 16 vCPUs (AMD EPYC).", "melt, quench and vibrations of the glass with PET-MAD, 6 runs (110 atoms): 2,169 to 2,348 s each on 4 vCPUs (AMD EPYC).", "r²SCAN relaxation of the glass in our DFT code, 6 runs (110 atoms): 108 to 551 s each on 16 vCPUs (AMD EPYC).", "levels of the glass in our DFT code, once with HSE06 and twice with dielectric-dependent PBE0, 6 runs (110 atoms): 311 to 497 s each on 16 vCPUs (AMD EPYC).", "melt and quench of the film with PET-MAD, 16 runs (144 atoms): 2,261 to 2,611 s each on 4 vCPUs (AMD EPYC).", "relaxation of the sheet on the film with PET-MAD and D3, 16 runs (180 atoms): 464 to 1,614 s each on 4 vCPUs (AMD EPYC).", "r²SCAN+rVV10 relaxation of the stack in our DFT code, 16 runs (180 atoms): 114 to 231 s each on 16 vCPUs (AMD EPYC)."]}